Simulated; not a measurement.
{"formula": "RhIrGe4", "space_group": "C2/c", "property": "Mössbauer parameters", "of": {"nucleus": "193Ir"}, "method": {"name": "r²SCAN", "program": "dft", "known_error": "These runs use's own PAW data, which differ from the ground state's."}, "notes": ["Spin–orbit coupling is left out, which can move the gradients at and beside Ir. In our tests it moved some heavy elements' by next to nothing, and Bi's in Bi₂Se₃ by over half.", "The line was fitted to shifts from −2.26 to +0.26 mm/s, so one outside that range may be further off."], "caution": "Some of these results are doubtful; see the notes after them.", "values": {"sites": {"Ir": {"isomer_shift_mm_per_s": 0.38, "quadrupole_splitting_mm_per_s": 0.09}}}, "structure": {"cell": {"a": 8.343, "b": 8.343, "c": 7.215, "beta": 125.06}, "sites": [["Rh", "4e", 0, 0.1248, 0.25], ["Ir", "4e", 0, 0.625, 0.25], ["Ge", "8f", 0.1249, 0.1244, 0.9999], ["Ge", "8f", 0.1263, 0.3742, 0.4998]], "relaxed_in": "r²SCAN", "starting_structure": "a calculated one from the Alexandria database"}, "ground_state": {"method": "r²SCAN", "program": "dft", "energy_above_hull_meV_per_atom": 73, "magnetic_order": "none"}, "notes_on_the_results": {"notes": ["The parameters are for atoms at rest. Velocities are for the γ ray of 73 keV. The splitting has the sign of eQVzz, for the ground level's tabulated quadrupole moment Q of +751 mb (Stone, IAEA, INDC(NDS)-0833, 2021).", "At Ir, a coarser mesh of k-points changes the quadrupole splitting by 0.08 mm/s.", "So its gradient, in 10²¹ V/m², isn't given as a value: Vzz = +0.55 at 42° to its shortest bond (to Ge) and η = 0.31.", "By Löwdin's projections in the DFT code, Ir's d orbitals hold 8.12 electrons, and dxy + dx²−y² − (dxz + dyz)/2 − dz² is 0.00, with z along the axis of Vzz. These counts move charge from anions to cations, so they compare only between sites with like neighbours, and to about 0.03 electron. A positive imbalance makes Vzz more positive, but uneven p orbitals, which aren't counted, often outweigh it.", "The isomer shift is against Ir metal, from the density at the nucleus by a straight line that is fitted to the measured shifts of 7 sites. So few sites make the known error itself unsure, and five of them are complex ions, which we calculated in salts of our own choice.", "The remaining notes are on the crystal's structure and ground state.", "The crystal's structure is within 0.1 Å of space group I4_1/amd."]}, "run_times": {"this_property": ["r²SCAN single point with electric field gradients (12 atoms, 972 k-points): 51 s on 16 vCPUs (Intel Xeon).", "r²SCAN single point with electric field gradients on a coarser k-mesh as a check (12 atoms, 420 k-points): 1.8 min on 4 vCPUs (Intel Xeon).", "r²SCAN single point (12 atoms, 420 k-points): 19 s on 16 vCPUs (AMD EPYC).", "Together these used 26 vCPU-minutes."]}}